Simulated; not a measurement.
{"formula": "Sr2Nb2O7", "space_group": "Cmc2_1", "property": "relaxed structure and ground state", "method": {"name": "r²SCAN+D4", "program": "dft", "in_general": "The crystal is relaxed with density functional theory in a plane-wave PAW code, using r²SCAN+D4, with spin. That is r²SCAN, a meta-GGA functional, with the D4 correction for dispersion forces. DFT starts from a learned potential's guess (PET-MAD or PET-OMat) where that lies near the starting structure, and from the starting structure too where the guess goes far. A few collinear magnetic orders are tried wherever a moment survives, and the relaxation keeps the starting symmetry unless such an order lowers it. All this is at 0 K, for perfectly ordered crystals, without zero-point energy, spin–orbit coupling or a Hubbard U. D4 adds an attraction between pairs of atoms, whose strength goes by their elements, their numbers of neighbours and their estimated charges, and a term for triples. For many elements the pairs' strength can change abruptly with the number of neighbours, which put steps of up to 40 meV per atom in the energies of their measured crystals as we scaled the cells. Such steps turned up with Be, Na, Mg, K, Ca, Cr, Mn, Fe, Co, Ni, Rb, Sr, Tc, Ru, Pd, In, Sn, Cs, Ba, Eu, Re, Os, Tl and Pb, though seldom with some of them. Smaller ones, of up to about 7 meV per atom, also turned up with some of the other elements, most often Mo and W."}, "notes": ["The dispersion term of r²SCAN+D4 can change abruptly with an atom's number of neighbours. As we scaled measured crystals' cells, this put steps of up to 14 meV per atom in the energies of some with Sr. We didn't check this crystal or its elements' references for such a step. One could make its cell and energy wrong."], "structure": {"cell": {"a": 3.957, "b": 26.759, "c": 5.721}, "sites": [["Sr", "4a", 0, 0.0515, 0], ["Sr", "4a", 0, 0.2072, 0.433], ["Nb", "4a", 0, 0.338, 0.4672], ["Nb", "4a", 0, 0.4417, 0.9987], ["O", "4a", 0, 0.0487, 0.5253], ["O", "4a", 0, 0.151, 0.0024], ["O", "4a", 0, 0.2851, 0.6792], ["O", "4a", 0, 0.3, 0.204], ["O", "4a", 0, 0.3889, 0.7956], ["O", "4a", 0, 0.4074, 0.3031], ["O", "4a", 0, 0.4921, 0.7493]], "relaxed_in": "r²SCAN+D4", "starting_structure": "a measured one from the Crystallography Open Database", "before_relaxation": {"space_group": "Cmc2_1", "cell": {"a": 3.933, "b": 26.726, "c": 5.683}, "sites": [["Sr", "4a", 0, 0.0516, 0], ["Sr", "4a", 0, 0.2059, 0.437], ["Nb", "4a", 0, 0.3381, 0.4685], ["Nb", "4a", 0, 0.4423, 0.9971], ["O", "4a", 0, 0.05, 0.5283], ["O", "4a", 0, 0.15, 0.0103], ["O", "4a", 0, 0.287, 0.6873], ["O", "4a", 0, 0.299, 0.2033], ["O", "4a", 0, 0.387, 0.8023], ["O", "4a", 0, 0.408, 0.2983], ["O", "4a", 0, 0.493, 0.7493]]}}, "values": {"volume_Å3_per_atom": 13.77, "density_g_per_cm3": 5.19, "formation_energy_eV_per_atom": -3.244, "band_gap_eV": 3.22, "least_direct_gap_eV": 3.41, "magnetic_order": "none"}, "measured": ["Measured at an unlisted temperature: a = 3.933 Å, b = 26.726 Å and c = 5.683 Å (Ishizawa et al., Acta Crystallographica B 31, 1912, 1975; COD 2106522). The relaxed volume is 1.4% larger. In the measured cell, the relaxed fractional coordinates put every atom within 0.07 Å of its measured place."], "notes_on_the_results": {"notes": ["Relaxed Sr₂Nb₂O₇: space group Cmc2_1, 22 atoms in the primitive cell, 13.77 Å³ per atom, 5.19 g/cm³", "Neighbours: Sr1 has 12 O at 2.53 to 3.05 Å [SrO₁₂ cuboctahedron]. Sr2 has 9 O (7 at 2.46 to 2.89 and 2 at 3.34 Å) [1 more O at 3.59 Å]. Nb1 has 6 O at 1.82 to 2.32 Å [NbO₆ octahedron, uneven bonds, angles 80 to 100°]. Nb2 has 6 O (5 at 1.83 to 2.00 and 1 at 2.28 Å) [NbO₆ octahedron, uneven bonds, angles 79 to 102°]. O1 has 2 Nb at 2.00 Å (163° apart) and 3 Sr (1 at 2.69, 1 at 2.72 and 1 at 3.01 Å). O2 has 2 Nb at 2.01 Å (160° apart) and 2 Sr at 2.66 and 2.89 Å. O3 and O4 have 1 Nb at 1.82 to 1.86 Å and 3 Sr at 2.46 to 2.81 Å. O5 has 2 Nb at 1.83 and 2.32 Å (165° apart) and 4 Sr (2 at 3.05 and 2 at 3.34 Å). O6 has 2 Nb at 1.97 and 2.08 Å (145° apart) and 2 Sr at 2.53 Å. O7 has 2 Nb at 1.96 and 2.28 Å (172° apart) and 4 Sr (2 at 2.70 and 2 at 2.92 Å). The shortest Sr–Nb distance is 3.48 Å, Nb–Nb 3.86 Å and Sr–Sr 3.96 Å.", "Formation energy: −3.244 eV per atom, from fcc Sr (space group Fm-3m, ferromagnetic in r²SCAN+D4, unlike the real metal; the moments lower it by about 8 meV per atom), bcc Nb (space group Im-3m) and O₂ molecules.", "Magnetism: no moments survive from a start with parallel spins.", "Band gap (r²SCAN+D4): 3.22 eV, indirect, from the zone-boundary point k = (0.5, 0.5, 0) to Γ. The least direct gap is 3.41 eV, at Γ. Here k is in the reciprocal axes of the conventional cell."]}, "run_times": {"this_calculation": ["r²SCAN+D4 single point (22 atoms, 40 k-points, spin-polarised): 21 s on 4 vCPUs (AMD EPYC).", "r²SCAN+D4 single point (22 atoms, 160 k-points): 11 s on 16 vCPUs (AMD EPYC).", "r²SCAN+D4 relaxation (22 atoms, 40 k-points, 9 steps): 23 s on 16 vCPUs (AMD EPYC).", "r²SCAN+D4 single point with band energies (22 atoms, 40 k-points, bands at 62 k-points): 11 s on 16 vCPUs (AMD EPYC).", "r²SCAN+D4 single point with band energies (22 atoms, 40 k-points, bands at 10 k-points): 26 s on 4 vCPUs (AMD EPYC).", "Together these used 15 vCPU-minutes."]}}